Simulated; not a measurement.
{"formula": "CaMg(CO3)2", "space_group": "R-3", "property": "point defect", "of": {"defect": "interstitial Ca"}, "method": {"name": "r²SCAN supercell at one k-point, searched from several starting structures in PBEsol, relaxed in VASP, given its energies by single points in our DFT code, corrected for its size, and set against HSE06's band edges", "program": "VASP 6.6.1 for the supercells' structures, with our DFT code for their energies, our DFT code for the band edges and the permittivity, and pydefect 0.10.1 for the correction", "known_error": "This sort of defect wasn't checked systematically, but donors' levels deeper than 0.1 eV were 0.4 eV from measured ones on average, and anion vacancies' 0.6 eV; formation energies were 0.5 eV off for Schottky and Frenkel pairs, nearly all in halides, and a like calculation of neutral oxygen vacancies was 0.8 eV off. All those tests but the oxygen vacancies' had VASP's energies for the supercells, and not our DFT code's. The cells weren't relaxed again in our DFT code, which would usually change the energies only slightly."}, "notes": ["Charges from +2 to 0 were calculated, in a supercell of 80 atoms whose images lie 9.6 Å apart. There, at one mean-value k-point, away from Γ, VASP relaxed 18 defect structures with PBEsol, and then, with r²SCAN, the best at each charge that the defect held. A relaxation stops, often at its first step in the second functional, once it is predicted to gain under 4 meV more in the first or 8 meV in the second, and that gain is counted. One that runs out of steps may have up to 50 meV left. The size correction (after Kumagai and Oba) uses a static permittivity of 6.4 to 8.0 by axis.", "Only its likeliest places were calculated, so a lower one may have been missed. Only the nearest neighbours are listed, so longer bonds may be left out. HSE06 often makes so wide a gap too narrow, by a few tenths of an eV or, in the widest, by over 2 eV, so levels may lie further from one edge or both than is given, and one just inside the true gap may be missed. The edges' error also passes into the formation energies of charged states, and of those with a shallow or localised carrier.", "The remaining notes are on the crystal's structure and ground state.", "The gap in r²SCAN is typically 20 to 30% too narrow, by our tests."], "structure": {"cell": {"a": 4.81, "c": 15.937}, "sites": [["Ca", "3a", 0, 0, 0], ["Mg", "3b", 0, 0, 0.5], ["C", "6c", 0, 0, 0.2427], ["O", "18f", 0.0342, 0.2826, 0.2437]], "relaxed_in": "r²SCAN", "starting_structure": "a measured one from the Crystallography Open Database"}, "values": {"host_band_gap_eV": 7.21, "stable_charges": [2, 1, 0], "further_charges_may_be_stable": true, "transition_levels": [{"charges": "+2/+1", "above_valence_band_eV": 3.78, "below_conduction_band_eV": 3.43}, {"charges": "+1/0", "above_valence_band_eV": 4.35, "below_conduction_band_eV": 2.86}], "formation_energy_with_fermi_level_at_valence_band_top_eV": {"+2": -2.08, "+1": 1.71, "0": 6.06}, "formation_energy_with_fermi_level_in_mid_gap_eV": 5.13, "growth_for_these_energies": {"favours_the_defect": "most", "chemical_potentials_from_elements_at_0_K_eV": {"Ca": -4.42}, "in_equilibrium_with": ["elemental C", "solid CaCO₃ from the Materials Project", "solid MgO from the Materials Project"]}, "opposite_growth": {"chemical_potentials_from_elements_at_0_K_eV": {"Ca": -7.03}, "in_equilibrium_with": ["O₂ gas at 1000 K and 1 bar", "solid MgCO₃ from the Materials Project", "solid CO₂ from the Materials Project"], "adds_to_formation_energy_eV": 2.62}, "unpaired_electrons": {"+2": 0, "+1": 1, "0": 0}}, "ground_state": {"method": "r²SCAN", "program": "our DFT code", "energy_above_hull_meV_per_atom": 0, "magnetic_order": "none"}, "notes_on_the_results": {"notes": ["Aligned by the mean electrostatic potential, HSE06's valence-band top lies 0.92 eV below r²SCAN's, and its conduction-band bottom 0.47 eV above r²SCAN's, whose gap is 5.83 eV with the supercell's settings. Unless it is said below, a deep level stays put while those edges move, so its depth changes by that edge's shift.", "The formation energies and levels are from single points in our DFT code with r²SCAN, at the same k-point, on the structures that VASP relaxed: the perfect cell's and the defect's at charges of +2, +1 and 0. The elements' energies are our DFT code's too, as the chemical potentials are. The structures, the spins, the orbitals that decide which states count and the relaxation that follows a capture are VASP's. So are r²SCAN's own gap and band edges above.", "At a charge of +2, it has 6 O at 2.26 to 2.44 Å, and one Mg atom has moved 3.4 Å away from it. At a charge of +1, with one unpaired electron and 60% of the atoms' spin on one C, it has 6 O at 2.28 to 2.32 Å, and one Mg atom has moved 4.0 Å away from it. At a charge of 0, it has 6 O at 2.21 to 2.38 Å and 1 C at 2.57 Å, and one Mg atom has moved 4.0 Å away from it.", "From its element at 0 K, whatever else that would form, it costs 4.42 eV less.", "At a charge of +1 the defect can capture a hole from the valence-band top, which frees 3.78 eV. Its luminescence isn't settled, since the runs of the two charges have the added atom or a neighbour in quite different places, which may be other forms, or only other sites of the same kind, so these numbers are only for information. The atoms then move, and give 2.11 eV to phonons, so the emission peaks at 1.68 eV. Of that relaxation, 0.11 eV is the correction for the cell's size, mostly for the ions' polarisation beyond it. The motion and its forces are only those within the cell. By the forces that set off that motion, the phonons' mean energy is 84 meV, and so the Huang–Rhys factor is 25. That makes the band 0.99 eV wide at half its height in the cold, and 1.03 eV at 300 K. The two states' parabolas cross 0.33 eV up, which is the classical barrier to capture without light. Any error in HSE06's gap passes into these energies. The atoms' path between the two charges isn't known, so the phonons' energy, the Huang–Rhys factor and the barrier can't be trusted. The hole is taken from its band's edge, though by this method it first traps itself in this crystal, by 1.05 eV, which would lower the zero-phonon line by as much. In our tests in GaN, this method's emission peaks were 0.15 to 0.9 eV too low.", "No run was made at a negative charge, since the search stops where PBEsol shows no level of the defect's own for more electrons, so such a state isn't ruled out. At charges of +2 and 0, seven of the structures began with this Ca exchanged with a nearby Mg. Low-lying results were relaxed at neighbouring charges too. The promising ones were relaxed with r²SCAN too, and were to count only where they lay over 0.05 eV below the best other structure. In VASP's runs with r²SCAN, those led to a lower structure than the rest of the search did, by 0.75 eV at +2, 1.11 eV at +1 and 1.44 eV at 0. At +2, +1 and 0 this Ca has taken the place of one Mg, and lies 0.02 to 0.22 Å from that site. So the defect is there really Ca on Mg's site, with an interstitial Mg 3.43 to 3.98 Å away. At +2 that Mg has 6 O at 1.94 to 2.22 Å and 1 C at 2.19 Å. No barrier between the forms was calculated, so a higher one may persist, with other levels. Once this Ca has the site of one Mg, and that atom lies about 4.2 Å away or more, the two are taken as separate defects, and aren't counted here. Those may together cost less.", "Where this defect's charge is +2 or +1, an atom has left its site, or a carrier lies some way off, so the defect has no clear centre. The size correction's point charge is then put at whichever of several places, among the defect's parts, makes the correction largest. One point charge describes so extended a defect only roughly, so those energies and their levels are less sure.", "O₂ is taken as no richer than at 1000 K and 1 bar, and all else is at 0 K. With the Fermi level less than 1.04 eV above the valence-band top its energy is below zero, so it would form until it had pushed the Fermi level back."]}, "run_times": {"this_property": ["Our DFT code, r²SCAN single point, 5 runs: from 5 s (10 atoms, 98 k-points) to 98 s (81 atoms, 1 k-point, spin-polarised, charged cell) on 4 vCPUs, summing to 3.7 min.", "Our DFT code, HSE06 single point with band energies (10 atoms, 4×4×4 k-mesh, bands at 3 k-points): 19 s on 16 vCPUs (AMD EPYC).", "Our DFT code, r²SCAN single point with band energies (10 atoms, 196 k-points, bands at 4 k-points): 6 s on 4 vCPUs (AMD EPYC).", "Our DFT code, r²SCAN DFPT Γ-point phonons, permittivity and Born charges with their ground state (10 atoms, 98 k-points, further k-points of its own for the field's response): 12 s on 16 vCPUs (AMD EPYC).", "pydefect, finite-size charge corrections, 18 runs: 2 to 8 s each on 4 vCPUs, summing to 58 s.", "Its runs, timed or not, include those on the perfect crystal, and any on an element, but not those behind its hull of competing phases."]}}